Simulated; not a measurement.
{"formula": "FeGa2Se4", "space_group": "I-4", "property": "Bader charges", "method": {"name": "r²SCAN, with Bader's analysis of the density", "program": "our DFT code", "known_error": "In our tests on over 100 crystals, our DFT code's and VASP's mean charges of an element differed by 0.01 e in the median, and by about 0.3 e at most, in perchlorates, where our DFT code's match a calculation with all the electrons."}, "notes": ["A Bader charge is not an oxidation state: in a salt it's usually smaller, and in an alloy it also counts how the atoms share the space.", "Our own script averages the atoms' charges, and gives any maximum of the density on a bond between two like atoms of a non-metal or metalloid to those atoms.", "The remaining notes are on the crystal's structure and ground state.", "r²SCAN can choose the wrong magnetic order, or give one to a crystal that really has none."], "caution": "The crystal's structure or ground state is in some doubt; see the notes after the results.", "values": {"mean_charges_e": {"Fe": 0.96, "Ga": 1.07, "Se": -0.78}, "mean_basin_volumes_Å3": {"Fe": 14.8, "Ga": 14.7, "Se": 31.8}}, "structure": {"cell": {"a": 5.649, "c": 10.729}, "sites": [["Fe", "2a", 0, 0, 0], ["Ga", "2b", 0, 0, 0.5], ["Ga", "2c", 0, 0.5, 0.25], ["Se", "8g", 0.2454, 0.2602, 0.8691]], "relaxed_in": "r²SCAN", "starting_structure": "a calculated one from the Alexandria database"}, "ground_state": {"method": "r²SCAN", "program": "our DFT code", "energy_above_hull_meV_per_atom": 11, "magnetic_order": "antiferromagnetic"}, "notes_on_the_results": {"notes": ["The remaining notes are on the crystal's structure and ground state.", "Another structure of this formula, one from the Materials Project in space group P-42m, lies 7 meV per atom below the crystal.", "Without a U, the gap in r²SCAN of a compound with moments on an open d shell can be several times too narrow."]}, "run_times": {"this_property": ["Our DFT code, r²SCAN single point with Bader charges (14 atoms, 128 k-points, spin-polarised): 2.9 min on 16 vCPUs (AMD EPYC)."]}}